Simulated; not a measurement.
{"step": "CHNH* → CNH* + H*", "face": "ScSi(010)", "about": "Part of a network of reactions for the thermal atomic layer deposition of ScSi on itself. The slab was cut from the crystal at rev-vdW-DF2's lattice (a = 3.975, b = 9.870, c = 3.658 Å), and is 7.6 Å thick, with its lowest 50% of atoms held and Sc and Si outermost. In rev-vdW-DF2 it had the lowest surface energy of 26 endings of 9 low-index faces that aren't polar, each in its smallest cell, at chemical potentials midway between those of the film's equilibria with its two neighbouring solids. In rev-vdW-DF2's tests of this slab with Cl, CO and an adatom, a finer k-mesh than the energies' moved an energy of adsorption by up to 0.01 eV (0.6%), a wider cell (where the site was the same) by 0.007 eV (0.3%), and more held layers by 0.02 eV (1.1%), where the percentages are of those energies' mean size. Its low work function can bring the program's warning of density in the vacuum, but 7.5 Å more vacuum moved the energies of HN(CH₃)₂, CH₃ and Br by at most 0.001 eV (0.1% of their binding).", "method": "Plane-wave PAW DFT in our DFT code. rev-vdW-DF2 made the structures and vibrations, from starts that learned potentials proposed, and r²SCAN+rVV10, optB88-vdW and RPBE are single points on those structures. optB88-vdW is close kin to rev-vdW-DF2, so their agreement shows little, and RPBE has no dispersion, so it binds large fragments too weakly. A star marks what is adsorbed. Each fragment is alone in its cell on a clean face, where a film that grows is crowded and rough. Energies are electronic, with no zero-point energy unless they say so. The slab is Sc32Si32, with its lowest 32 atoms held, in a cell of 1.16 nm² by 25 Å, with a dipole correction. Its k-mesh is 2×2 shifted for structures and 3×3 for energies, which are extrapolated from a Gaussian smearing of 0.2 eV. Each energy had a search for lower electronic states. rev-vdW-DF2's also tested for a magnet, and the other methods have spin only where it found one. Wavenumbers are with the slab held still, so by the reduced mass the stretch of a bond to one of its atoms is too low, by up to about half where that atom is much the lighter. Reactants and products are each at their lowest found, and apart, from runs that aren't among those timed here. Atoms count as bonded within 1.22 times the sum of their covalent radii plus 0.1 Å, and hollows of different stacking aren't told apart.", "search": "The learned potential PET-MAD began 18 scans and 40 guesses with the bonds half made, and refined the lowest, which it also tried at 24 other places. Another learned potential climbed from 32 copies of the lowest tops. DFT tried 3 of the lowest paths, and a lower one may exist. Moves between sites and conformers are taken to be faster than the step. One calculator jumped between all these structures, which is the likely cause of any warning on its trajectory's energy.", "known_errors": ["Against 15 barriers of small molecules on Ru, Rh, Ir and NiAl, derived from measurements (three are those of functionals that match molecular beams, one of them RPBE), the mean absolute error was 0.41 eV (46% of the mean size) in rev-vdW-DF2, 0.50 (55%) in r²SCAN+rVV10, 0.35 (39%) in optB88-vdW and 0.16 (18%) in RPBE. On average rev-vdW-DF2 put the 7 from the gas 0.56 eV (77%) too low, the 5 splittings on the surface 0.29 eV (31%) too low and the 3 recombinations 0.28 eV (22%) too high. In rev-vdW-DF2, 29 differences between them of over 0.2 eV (0.87 on average) were 58% off, and 86% had the right sign. So rev-vdW-DF2 missed our pass mark (0.2 eV and 25%, with differences under 50% off and 85% right in sign). RPBE met it. Trends between faces are barely tested. No measured case had a halogen, a precursor or a large ligand, or was on Mo or a silicide.", "A random 162 steps were searched again on PET-MAD alone, about three times as hard and from another seed. In rev-vdW-DF2 its top was over 0.1 eV lower (about 14% of a typical barrier) in 24, and that much higher in 11. Only 10 of the lower ones were converged saddles that lead to the products, and those were at most 0.5 eV lower.", "As a test of the program alone, VASP made r²SCAN+rVV10 single points on the same structures for 1099 steps of smaller fragments without spin. Its barriers differed from our DFT code's by a mean 0.004 eV (0.6% of their mean size), and by at most 0.03."], "outcome": "The top is a saddle that was converged on DFT's forces, with a negative curvature along its mode. DFT relaxations from its two sides gave the structures before and after it. Those could stop at 0.05 eV/Å, so either may be a shelf and no true minimum.", "top_above_the_reactants_eV": {"rev-vdW-DF2": 0.87, "r²SCAN+rVV10": 0.94, "optB88-vdW": 0.87, "RPBE": 0.9, "range": "0.07 eV, 8% of their mean size (0.07 eV without RPBE)"}, "reaction_energy_eV": {"rev-vdW-DF2": 0.02, "r²SCAN+rVV10": 0.01, "optB88-vdW": -0.05, "RPBE": -0.03, "range": "0.07 eV, of values near zero (0.07 eV without RPBE)", "signs": "too near zero to tell"}, "rates": {"about": "By transition-state theory, at kT/h over the highest in free energy of the top and the two sides, with no tunnelling, diffusion or count of equivalent paths. Where two fragments meet, a constant is per site, and is to be multiplied by both coverages. The adsorbate's atoms vibrate harmonically on a rigid slab, with imaginary modes and those under 50 cm⁻¹ raised to that, which understates the entropy of what is loosely bound.", "°C": [200, 300, 400], "forward": {"rev-vdW-DF2_zero_point_change_to_the_top_eV": -0.14, "rev-vdW-DF2_prefactor_over_the_top_at_300_°C_per_s": "7.1e+12", "log10_rate_constant_per_s": {"rev-vdW-DF2": [5.1, 6.5, 7.5], "r²SCAN+rVV10": [4.3, 5.8, 6.9], "optB88-vdW": [5.1, 6.5, 7.5], "RPBE": [4.7, 6.2, 7.2], "range": [0.8, 0.7, 0.6], "range_without_RPBE": [0.8, 0.7, 0.6]}}, "backward": {"rev-vdW-DF2_zero_point_change_to_the_top_eV": -0.02, "rev-vdW-DF2_prefactor_over_the_top_at_300_°C_per_s": "9.2e+12", "log10_rate_constant_per_s": {"rev-vdW-DF2": [4.1, 5.7, 6.8], "r²SCAN+rVV10": [3.2, 5.0, 6.2], "optB88-vdW": [3.4, 5.1, 6.3], "RPBE": [3.3, 5.0, 6.2], "range": [0.9, 0.7, 0.6], "range_without_RPBE": [0.9, 0.7, 0.6]}}}, "in_rev-vdW-DF2": {"apart": {"CHNH*": "C to 2 Sc and 1 Si; N to 2 Sc", "CNH*": "C to 2 Sc and 1 Si; N to 2 Sc", "H*": "H to 2 Sc"}, "along_the_path": {"before": {"eV_against_the_top_on_the_structures_mesh": -0.84, "parting_C1–H2_Å": 1.11, "bonded": "C to 2 Sc and 1 Si; N to 2 Sc"}, "top": {"eV_against_the_top_on_the_structures_mesh": 0.0, "parting_C1–H2_Å": 1.69, "bonded": "C to 3 Sc and 1 Si; H to 2 Sc; N to 2 Sc"}, "after": {"eV_against_the_top_on_the_structures_mesh": -0.39, "parting_C1–H2_Å": 2.64, "bonded": "C to 2 Sc and 1 Si; H to 2 Sc; N to 2 Sc"}}, "at_the_top": {"bonds_to_the_slab_Å": {"C1–Si(s)": [1.89], "C1–Sc(s)": [2.39, 2.51, 2.69], "H2–Sc(s)": [1.96, 2.17], "N3–Sc(s)": [2.22, 2.32]}, "own_bonds_Å": {"C1–N3": 1.42, "N3–H4": 1.03}, "bader_charge_e": -2.19, "bader_charges_e": {"C1": -0.88, "H2": -0.39, "N3": -1.25, "H4": 0.34}, "work_function_eV": {"clean": 2.93, "with_it": 3.05}, "d_band_centre_of_the_bonded_atoms_when_clean_eV": 1.38, "largest_move_of_a_slab_atom_Å": 0.49, "wavenumbers_cm-1": "788i 193 217 365 401 533 608 651 1005 1155 1274 3339", "structure_Å": "C1 0.00 0.00 0.98; H2 1.12 1.24 1.26; N3 0.71 -1.07 1.57; H4 0.78 -1.02 2.59; Si(s) -0.03 -0.21 -0.90; Sc(s) -0.14 2.24 0.15; Sc(s) 2.38 -0.19 0.22; Sc(s) -2.53 -0.18 0.07; Sc(s) 0.26 -2.71 0.14"}}, "run_times": ["a search for a fragment's poses with the learned potential PET-MAD (68 atoms): 107 s on 16 vCPUs (Intel Xeon).", "a search for a step's saddles with the learned potential PET-MAD (68 atoms): 714 s on 16 vCPUs (Intel Xeon).", "rev-vdW-DF2 search for a saddle and its ends in our DFT code, with the learned potential PET-MAD choosing the steps (68 atoms): 654 s on 16 vCPUs (AMD EPYC).", "rev-vdW-DF2 relaxation of a slab in our DFT code (64 atoms): 66 s on 16 vCPUs (Intel Xeon).", "rev-vdW-DF2 single point on a slab in our DFT code, with a search for lower electronic states, 3 runs (64 to 68 atoms): 26 to 459 s each on 16 vCPUs (AMD EPYC, Intel Xeon).", "r²SCAN+rVV10 single point on a slab in our DFT code, with a search for lower electronic states, 2 runs (64 to 68 atoms): 99 to 120 s each on 16 vCPUs (AMD EPYC).", "optB88-vdW single point on a slab in our DFT code, with a search for lower electronic states, 2 runs (64 to 68 atoms): 34 to 54 s each on 16 vCPUs (AMD EPYC).", "RPBE single point on a slab in our DFT code, with a search for lower electronic states, 2 runs (64 to 68 atoms): 48 to 142 s each on 16 vCPUs (Intel Xeon).", "searches for saddles and their ends with a learned potential, and not DFT (68 atoms): 26 s on one shared H100.", "rev-vdW-DF2 force constants of an adsorbate by finite differences in our DFT code (68 atoms): 572 s on 16 vCPUs (Intel Xeon)."]}